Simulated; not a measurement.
{"formula": "C15H14O6", "space_group": "P2_1", "property": "spin–orbit splittings at the band edges", "method": {"name": "r²SCAN with spin–orbit coupling", "program": "dft", "known_error": "In our tests on 11 semiconductors with no atom heavier than tellurium, r²SCAN's split-off energies were typically 5% under the measured ones (in Carrier and Wei, arXiv:cond-mat/0403409), while its gaps are usually too narrow, and its spin splittings have had only one test against measurement (Sakano et al., arXiv:1205.3005)."}, "notes": ["The bands, and so the gap, were made self-consistent with spin–orbit coupling, with no atom moved.", "Coordinates of k are in the reciprocal axes of the conventional cell.", "The remaining notes are on the crystal's structure and ground state.", "In a crystal of molecules, the gap in r²SCAN+rVV10 was typically 35 to 45% narrower than by G₀W₀ in our tests."], "caution": "The crystal's structure or ground state is in some doubt; see the notes after the results.", "structure": {"cell": {"a": 8.181, "b": 7.469, "c": 10.198, "beta": 96.73}, "sites": [["C", "2a", 0.005, -0.0129, 0.2234], ["C", "2a", 0.0471, 0.4427, 0.4422], ["C", "2a", 0.0574, 0.9019, 0.3574], ["C", "2a", 0.13, 0.983, 0.5824], ["C", "2a", 0.1331, 0.979, 0.1273], ["C", "2a", 0.1828, 0.8026, 0.0791], ["C", "2a", 0.1963, 0.9916, 0.4515], ["C", "2a", 0.2071, 1, 0.704], ["C", "2a", 0.2409, 0.1414, 0.1234], ["C", "2a", 0.3482, 0.771, 0.0334], ["C", "2a", 0.3725, 0.913, 0.4527], ["C", "2a", 0.3884, 0.7822, 0.345], ["C", "2a", 0.4835, 0.8516, 0.26], ["C", "2a", 0.5011, 0.7917, 0.1257], ["C", "2a", 0.4522, 0.5242, 0.6874], ["H", "2a", -0.0317, 0.1261, 0.2373], ["H", "2a", 0.1046, 0.4153, 0.82], ["H", "2a", 0.0842, 0.7603, 0.3439], ["H", "2a", 0.126, 0.6824, 0.1145], ["H", "2a", 0.1391, 0.9871, 0.7888], ["H", "2a", 0.1665, 0.25, 0.0757], ["H", "2a", 0.2053, 0.1325, 0.4232], ["H", "2a", 0.285, 0.1891, 0.2223], ["H", "2a", 0.3386, 0.0223, 0.7225], ["H", "2a", 0.3459, 0.1157, 0.0694], ["H", "2a", 0.325, 0.6549, 0.337], ["H", "2a", 0.356, 0.7887, 0.9285], ["H", "2a", 0.4143, 0.8588, 0.5503], ["H", "2a", 0.3868, 0.3279, 0.9155], ["O", "2a", 0.0873, 0.4055, 0.5711], ["O", "2a", 0.0714, 0.9142, 0.9968], ["O", "2a", 0.149, 0.4388, 0.3648], ["O", "2a", 0.3608, 0.6292, 0.7317], ["O", "2a", 0.4359, 0.6182, 0.0901], ["O", "2a", 0.4837, 0.0557, 0.4278]], "relaxed_in": "r²SCAN+rVV10", "starting_structure": "a measured one from the Crystallography Open Database"}, "values": {"r²SCAN_gap_without_the_coupling_eV": 3.76, "r²SCAN_gap_with_the_coupling_eV": 3.76, "valence_top_at": "near k = (0.5, 0.33, −0.5)", "conduction_bottom_at": "zone-boundary point k = (0, 0, 0.5)", "valence_spin_splitting_meV": 2, "conduction_spin_splitting_meV": 0, "conduction_spin_splitting_coefficient_α_eV_Å": "under 0.05"}, "ground_state": {"method": "r²SCAN+rVV10", "program": "dft", "energy_above_hull_meV_per_atom": 313, "magnetic_order": "none"}, "notes_on_the_results": {"notes": ["Without the coupling, neither edge is a threefold level that lies clear of the other bands, so no split-off energy is given.", "Spins at the valence edge: the band's two branches lie 1.7 meV apart. The edge lies 0.140 Å⁻¹ from the zone-boundary point k = (0.5, 0.5, −0.5), where time reversal makes them meet, and 24 meV higher than the band there. That is more than the splitting, so the edge has been moved by something else, and no linear coefficient describes it.", "Spins at the conduction edge: the band's two branches lie within 1 meV of each other. Near the zone-boundary point k = (0, 0, 0.5) they have no splitting that is linear in k, or one with a coefficient under 0.05 eV Å.", "The remaining notes are on the crystal's structure and ground state.", "The crystal's relaxation moved far from the starting structure.", "Its volume ends 7% smaller and its cell's a ends 8% shorter than in the measured structure from which it began. The calculation leaves out thermal and zero-point expansion."]}, "run_times": {"this_property": ["r²SCAN single point, 2 runs (70 atoms): 12 s (18 k-points) and 30 s (75 k-points) on 16 vCPUs (AMD EPYC).", "r²SCAN single point with band energies, 3 runs (70 atoms, 18 k-points): from 22 s (bands at 15 k-points) to 40 s (bands at 46 k-points) on 16 vCPUs, summing to 96 s.", "r²SCAN+SOC single point with band energies (70 atoms, 18 k-points, with a search for the band edges over many further k-points): 2.2 min on 16 vCPUs (AMD EPYC).", "Together these used 72 vCPU-minutes."]}}